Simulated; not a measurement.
{"formula": "KTlCdGeTe4", "space_group": "I222", "property": "electric field gradients and quadrupole couplings", "method": {"name": "r²SCAN+rVV10", "program": "dft", "known_error": "In our tests on 74 crystals, 83 quadrupole couplings of various elements lay typically 10% from the measured ones, and within 25% four times in five, though small ones can be far off."}, "notes": ["The gradients are for atoms at rest. Vzz is the tensor's principal value of largest size. A coupling is the size of eQVzz/h, for the isotope's tabulated quadrupole moment Q (Stone, IAEA, INDC(NDS)-0833, 2021).", "Spin–orbit coupling is left out, which can move the gradients at and beside Tl and Te. In our tests it moved some heavy elements' by next to nothing, and Bi's in Bi₂Se₃ by over half.", "We haven't compared a gradient at Tl with measurement, so the known error doesn't cover it.", "The remaining notes are on the crystal's structure and ground state.", "Without spin–orbit coupling, a narrow gap in r²SCAN+rVV10 of a compound of Sb, Te, Hg or Tl can be too wide as well as too narrow.", "With spin–orbit coupling a gap in r²SCAN+rVV10 is usually too narrow, so it needn't be nearer the real one than the gap without."], "caution": "Some of these results are doubtful; see the notes after them.", "structure": {"cell": {"a": 7.155, "b": 8.375, "c": 8.515}, "sites": [["K", "2a", 0, 0, 0], ["Tl", "2b", 0.5, 0, 0], ["Cd", "2d", 0, 0.5, 0], ["Ge", "2c", 0, 0, 0.5], ["Te", "8k", 0.2248, 0.1738, 0.3271]], "relaxed_in": "r²SCAN+rVV10", "starting_structure": "a calculated one from the Open Quantum Materials Database"}, "values": {"sites": {"K": {"Vzz_1e21_V_per_m2": -0.84, "asymmetry": 0.99, "isotope": "39K", "quadrupole_coupling_size_MHz": 1.23, "highest_NQR_line_MHz": 0.706}, "Tl": {"Vzz_1e21_V_per_m2": -7.44, "asymmetry": 0.02}, "Cd": {"Vzz_1e21_V_per_m2": -3.33, "asymmetry": 0.03}, "Ge": {"Vzz_1e21_V_per_m2": 0.46, "asymmetry": 0.56, "isotope": "73Ge", "quadrupole_coupling_size_MHz": 2.16, "highest_NQR_line_MHz": 0.351}, "Te": {"Vzz_1e21_V_per_m2": 47.5, "asymmetry": 0.52}}}, "ground_state": {"method": "r²SCAN+rVV10", "program": "dft", "energy_above_hull_meV_per_atom": 0, "magnetic_order": "none"}, "notes_on_the_results": {"notes": ["Where the asymmetry is near 1, Vzz's sign and axis say little."]}, "run_times": {"this_property": ["r²SCAN+rVV10 single point with electric field gradients (8 atoms, 192 k-points): 36 s on 4 vCPUs (Intel Xeon)."]}}